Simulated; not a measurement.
{"formula": "MgHf2P3", "space_group": "P-3m1", "property": "optical response and colour of a metal", "method": {"name": "r²SCAN", "program": "dft", "known_error": "In our tests on 21 metals, its reflectance near 633 nm missed the measured one by 4 percentage points in the median, but by 19 to 28 in copper, TiN and AuAl₂, and in an earlier test by 38 in VN."}, "notes": ["The spectrum is that of independent particles, without local fields or spin–orbit coupling. The free electrons' damping isn't calculated, but taken as 0.1 eV. The transitions between bands are smeared by 0.1 eV, and their lifetimes, which would smooth peaks and dips, are left out.", "A reflectance is a flat surface's at normal incidence, and the colour is that of its mirror reflection in daylight. They and ε are means over polarisations. The film is free-standing and has that mean ε, and the sunlight is AM1.5G. The sphere is far smaller than the wavelength, and a value for a range is a mean over photon energy. The dip is the lowest clear local minimum from 390 to 750 nm, and its place is only rough.", "The lowest plasmon is taken as the first energy at which ε₁ rises through zero with an ε₂ under 2, or under 5 if that zero is sharp. The strongest peak of energy loss can lie far higher. Over 8 eV ε₁ often grazes zero, so the plasmon can be many eV wide, and another zero could have counted. Its energy hasn't been tested against measurement."], "structure": {"cell": {"a": 3.704, "c": 9.274}, "sites": [["Mg", "1a", 0, 0, 0], ["Hf", "2d", "1/3", "2/3", 0.337], ["P", "1b", 0, 0, 0.5], ["P", "2d", "1/3", "2/3", 0.8265]], "relaxed_in": "r²SCAN", "starting_structure": "a guess, made by putting other elements into another crystal's structure, and relaxing or resizing it with learned potentials"}, "values": {"unscreened_plasma_energy_of_free_electrons_eV": 4.05, "least_unscreened_plasma_energy_over_polarisations_eV": 2.44, "polarisation_of_plasmon_and_onset": "across c", "lowest_plasmon_eV": 18.86, "interband_onset_eV": null, "reflectance_percent": {"450 nm": 39, "550 nm": 36, "633 nm": 32, "650 nm": 31}, "permittivity_at_633_nm": {"ε1": 6.9, "ε2": 8.1}, "dip_in_reflectance": {"wavelength_nm": 650, "reflectance_percent": 31}, "interband_ε2": {"0.5 eV": 9.1, "0.75 eV": 10, "1 eV": 9.7, "1.25 eV": 9.9, "1.5 eV": 12, "2 eV": 8.0, "3 eV": 11, "5 eV": 12}, "colour_CIELAB": {"L*": 66, "a*": -3, "b*": -3, "C*": 4}, "sunlight_absorbed_by_an_opaque_piece_percent": 56, "daylight_through_a_10_nm_film_percent": 40, "width_of_hyperbolic_range_eV": 0.06, "absorption_of_a_small_sphere_in_water_um2_per_um3": {"400 to 700 nm": 11, "700 to 1350 nm": 8.8}, "mean_interband_ε2_from_800_to_2500_nm": 10}, "ground_state": {"method": "r²SCAN", "program": "dft", "energy_above_hull_meV_per_atom": 4, "magnetic_order": "none"}, "notes_on_the_results": {"notes": ["The free electrons' plasma energy is 4.05 eV (4.7 across c and 2.4 along c). The plasmon is given for light polarised across c, where the crystal conducts best. That polarisation's ε₁ first rises through zero at 1.46 eV, but with an ε₂ of 8.4 that is too damped to count as a plasmon. The lowest zero that is sharp, or has little loss, is the plasmon at 18.86 eV.", "Up to 8 eV, the mean ε₂ of the transitions between bands has local peaks of 15 at 1.6 eV and 16 at 3.6 eV. For light polarised across c, the ε₂ of the transitions between bands is already over 1 at 0.3 eV, the lowest energy that is looked at, so no onset is given. A clear window, in which it stays under 1 just above the plasmon, is looked for only where the plasmon lies under 5 eV.", "At 633 nm, by axis, ε is 6.6 + 5.4i across c and 7.6 + 14i along c. Depending on the polarisation, it reflects 27% across c and 42% along c, a contrast of 15 points.", "Between 0.5 and 5 eV, a small sphere of it in water absorbs with its most prominent peak at 1.76 eV, where its cross-section for each volume is 13 μm² per μm³ and ε is 2.6 + 6.6i for the polarisation that absorbs most. By 5 eV that cross-section has risen further, to 37. The sphere's plasmon needs ε₁ near −3.5 and a small ε₂.", "From 0.75 eV to 0.81 eV the crystal is hyperbolic: ε₁ is negative for one polarisation and positive for another, and in both larger in size than ε₂. The loss matters least at 0.77 eV, where ε is −19 + 16i across c and 9.4 + 8.2i along c. Its lower end is set by the positive ε₁, and just beyond it ε is 8.8 + 9.0i along c. Its upper end is set by the negative ε₁, and just beyond it ε is −15 + 15i across c."]}, "run_times": {"this_property": ["r²SCAN single point with independent-particle optics (6 atoms, 576 k-points, 82 bands, k·p interpolation between the k-points): 62 s on 4 vCPUs (AMD EPYC)."]}}